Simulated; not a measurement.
{"material": "HfO2 with Al on 6.25% of the cation sites and compensating vacancies on 1.56% of the O sites, stress-free", "series": ["Fluorite oxides with 2 Al on cation sites and 1 anion vacancy, in a cell of 32 formula units, stress-free: the host changes", "HfO2 with 2 X on cation sites and 1 anion vacancy, in a cell of 32 formula units, stress-free: the element X changes", "HfO2 with 2n Al on cation sites and n anion vacancies, in a cell of 32 formula units, stress-free: the number n changes", "HfO2 with 2 Al on cation sites and 1 anion vacancy, in a cell of 32 formula units, stress-free: the dopants' arrangement changes"], "method": "Plane-wave PAW DFT in our DFT code, with static nuclei, in a neutral periodic cell of 32 formula units, Hf30Al2O63. Structures were searched with the learned potential PET-MAD, which also proposed the steps, and relaxed on r²SCAN+rVV10's forces at the k-point (¼, ¼, ¼). Values in r²SCAN, PBEsol and LDA are each relaxed again in that functional, on its own lattice, and HSE06's are single points on the r²SCAN+rVV10 structures. Energies, gaps and charges are taken on four k-points that include Γ, after a search for lower electronic states, which also tries spin in the main method, and in the others if the gap is narrow. A gap is between the last filled and the first empty level there, a defect's included. The smooth cutoff is centred at 570 eV, or 510 eV in HSE06. The cell's edges are free and its angles held. The polar phase's long axis is a, its polar and spacer layers alternate along b, and its polar axis is c. Space groups are those of the pure oxides. The starting state was tested for a plateau by relaxing its atoms further, towards 0.001 eV/Å, and then its cell if they moved, and any fall of over 0.5 meV per formula unit was kept. The reversed states and any minimum on a route weren't tested so. The cations are in one fixed quasi-random arrangement. Coordinations are Hoppe's effective ones, with their weighted bond lengths. The dopants' and vacancies' sites aren't searched again in the reversed state, so it can differ in energy. Uniform reversal is a climbing elastic band on which the rows of anions along c are held in step, as is the ions' net shift along a and b. The atoms are otherwise free. A barrier is its top over the starting state. That top wasn't tested for a second unstable direction, so a lower way may lie beside it. The polarisation is half the charge that a reversal moves along c, by Berry phases. Those phases, and the images' and the reversed state's energies, are at (¼, ¼, ¼). The steepest slope is the field along c at which the band's own path would run downhill throughout. Nothing is relaxed in a field, so it only estimates the intrinsic coercive field. Real films switch by nuclei and moving walls, at lower fields. The free path holds no atoms, and its barrier depends on the cell's size. It was searched with PET-MAD, on which its way between the saddles rests. The other methods have only the saddle that is highest in the main one.", "known_errors": ["The checks against measurements give mean differences, for r²SCAN+rVV10 unless another method is named. Our marks were set beforehand. A value's is in brackets, and changes between compositions or stresses have to be within 50% of their size, with 80% going the right way.", "The polarisation by the tetragonal route, against spontaneous ones inferred from Y-doped HfO2 films: 12% off on 3 values (mark 20%). This met our marks.", "That polarisation, against √3 times the remanent one of (111) HfO2 films with Ce, Y or Zr: 2.1 times as large on 5 values (mark 20%); the changes are 46% off; 2 of 2 go the right way. This missed our marks. A remanent value counts only the part of a film that is polar and switches.", "The steepest slope of a uniform reversal's energy against its polarisation, on the route where it's least, against the coercive fields along c of (111) HfO2 films with Ce, Y or Zr: 7.7 times as large on 5 values (mark 50%). This missed our marks. Films switch by nuclei and moving walls.", "Barriers have no measured values. Other dopants weren't checked, nor the effects of vacancies or strain.", "VASP's r²SCAN+rVV10 differs by 4% on 22 barriers (of 74 meV per formula unit on average).", "In undoped crystals, on 24 barriers (of 106 meV per formula unit on average), the differences from the RPA are 5% for r²SCAN+rVV10, 7% for r²SCAN, 5% for PBEsol, 9% for LDA and 12% for HSE06.", "The free path is searched twice, the second time harder, and the lower sound one is kept. ", "Our DFT code warns that the Berry phases' mesh is coarse, but 2×2×4 k-points changed 15 polarisations by 0.3% at most.", "Another quasi-random arrangement of the dopants changed 48 uniform barriers by 11% on average, and 37 meV per formula unit at most."], "doubts": ["Some of these results are doubtful; see the notes after them."], "starting_state": {"r²SCAN+rVV10": {"a_b_c_A": [5.223, 4.998, 5.033], "volume_per_cation_site_A3": 32.84, "by_element": {"Al": {"coordination": 5.0, "bond_A": 1.902, "bader_charge_e": 2.59}, "Hf": {"coordination": 6.6, "bond_A": 2.123, "bader_charge_e": 2.73}, "O": {"coordination": 3.3, "bond_A": 2.107, "bader_charge_e": -1.38}}, "mean_anion_shifts_from_fluorite_A": {"tetragonal_along_a": 0.353, "polar_along_c": 0.242, "antipolar_along_c": 0.253}}, "gap_eV": {"r²SCAN+rVV10": 4.26, "HSE06": 5.4}}, "uniform_reversal": {"by the tetragonal structure": {"motion": "The threefold oxygens go back through their fluorite sites, and the same layers end polar.", "barrier_meV_per_formula_unit": {"r²SCAN+rVV10": 60.1, "r²SCAN": 55.8, "PBEsol": 56.1, "LDA": 60.0, "HSE06": 54.4}, "polarisation_uC_per_cm2": {"r²SCAN+rVV10": 44.5, "r²SCAN": 41.9, "PBEsol": 45.4, "LDA": 48.3}, "steepest_slope_as_a_field_there_and_back_MV_per_cm": {"r²SCAN+rVV10": [12.6, 8.9], "r²SCAN": [11.4, 8.3], "PBEsol": [12.0, 8.9], "LDA": [12.5, 9.0]}, "reversed_state's_energy_meV_per_formula_unit": {"r²SCAN+rVV10": 38.3, "PBEsol": 34.3, "LDA": 37.5}, "r²SCAN+rVV10": {"tetragonal_minimum": "a distorted one, in which only 46% of the Hf and Zr that could have eight bonds keep them", "anions'_mean_travel_against_the_cations_A": 0.476, "effective_charge_of_an_anion_over_that_travel_e": -1.94, "images": {"charge_switched_uC_per_cm2": [0.0, 6.7, 13.5, 20.3, 27.4, 38.8, 48.7, 52.0, 60.4, 69.8, 75.7, 81.8, 88.9], "energy_meV_per_formula_unit": [0.0, 8.1, 25.1, 38.4, 42.7, 36.0, 29.9, 34.9, 50.5, 60.3, 56.0, 45.2, 38.3], "largest_force_left_eV_per_A": 0.04}}, "top": {"r²SCAN+rVV10": {"a_b_c_A": [5.224, 5.03, 5.04], "volume_per_cation_site_A3": 33.11, "by_element": {"Al": {"coordination": 4.5, "bond_A": 1.883, "bader_charge_e": 2.6}, "Hf": {"coordination": 6.1, "bond_A": 2.109, "bader_charge_e": 2.73}, "O": {"coordination": 3.1, "bond_A": 2.093, "bader_charge_e": -1.38}}, "mean_anion_shifts_from_fluorite_A": {"tetragonal_along_a": 0.336, "polar_along_c": -0.127, "antipolar_along_c": -0.136}}, "gap_eV": {"r²SCAN+rVV10": 4.35, "HSE06": 5.5}}}, "with the layers changing roles": {"motion": "The spacer layers turn polar as the polar ones turn into spacers. Halfway is the Pbcn structure, or the tetragonal one where the antipolar shift vanishes.", "barrier_meV_per_formula_unit": {"r²SCAN+rVV10": 75.3, "r²SCAN": 52.3, "PBEsol": 75.4, "HSE06": 42.9}, "HSE06_along_the_band": {"about": "The r²SCAN+rVV10 top is image 8, where the start is 0. HSE06 was run on each inner image whose r²SCAN+rVV10 energy over the start is positive and exceeds 80% of HSE06's at that top, and its highest counts as its top. Its own path wasn't relaxed.", "energy_by_image_meV_per_formula_unit": {"2": 22.0, "3": 35.1, "4": 31.5, "5": 23.1, "6": 15.7, "7": 25.1, "8": 38.7, "9": 42.9, "10": 36.7, "11": 24.7}}, "another_way": "In r²SCAN+rVV10 this band keeps an antipolar shift halfway, as the Pbcn structure does. A second band to the same state, begun by the tetragonal structure, has a barrier of 57.4 meV per formula unit. So this route's other values aren't for the lowest way to that state. It's also under the other routes' barriers to reversal.", "polarisation_uC_per_cm2": {"r²SCAN+rVV10": 44.9, "r²SCAN": 42.3, "PBEsol": 45.7, "LDA": 48.7}, "steepest_slope_as_a_field_there_and_back_MV_per_cm": {"r²SCAN+rVV10": [14.5, 10.9], "r²SCAN": [13.3, 8.0], "PBEsol": [13.9, 10.6]}, "reversed_state's_energy_meV_per_formula_unit": {"r²SCAN+rVV10": 23.3, "r²SCAN": 22.2, "PBEsol": 22.9, "LDA": 25.6}, "no_field": "In LDA the band takes another way, or is too irregular for one.", "antipolar_shift_near_halfway_A": {"r²SCAN+rVV10": 0.37, "r²SCAN": 0.38, "PBEsol": 0.37, "LDA": 0.04}, "r²SCAN+rVV10": {"anions'_mean_travel_against_the_cations_A": 0.481, "effective_charge_of_an_anion_over_that_travel_e": -1.94, "images": {"charge_switched_uC_per_cm2": [0.0, 9.9, 20.0, 29.4, 39.1, 42.4, 45.3, 47.7, 53.6, 61.0, 70.0, 80.2, 89.7], "energy_meV_per_formula_unit": [0.0, 11.8, 39.5, 63.8, 72.7, 71.7, 70.6, 72.1, 75.4, 71.1, 54.8, 33.0, 23.3], "largest_force_left_eV_per_A": 0.04}}, "top": {"r²SCAN+rVV10": {"a_b_c_A": [5.477, 4.965, 5.096], "volume_per_cation_site_A3": 34.65, "by_element": {"Al": {"coordination": 5.2, "bond_A": 1.903, "bader_charge_e": 2.6}, "Hf": {"coordination": 5.7, "bond_A": 2.081, "bader_charge_e": 2.73}, "O": {"coordination": 2.9, "bond_A": 2.069, "bader_charge_e": -1.38}}, "mean_anion_shifts_from_fluorite_A": {"tetragonal_along_a": 0.477, "polar_along_c": -0.049, "antipolar_along_c": 0.308}}, "gap_eV": {"r²SCAN+rVV10": 4.13, "HSE06": 5.28}}}, "across the cation planes": {"motion": "The threefold oxygens go on through a plane of cations, by the Pbcm structure. That moves charge the opposite way to the other two routes.", "barrier_meV_per_formula_unit": {"r²SCAN+rVV10": 154.6, "r²SCAN": 168.6, "PBEsol": 153.2, "LDA": 147.7, "HSE06": 183.7}, "polarisation_uC_per_cm2": {"r²SCAN+rVV10": 72.4, "r²SCAN": 73.9, "PBEsol": 71.4, "LDA": 70.7}, "steepest_slope_as_a_field_there_and_back_MV_per_cm": {"r²SCAN+rVV10": [19.2, 15.9], "r²SCAN": [19.8, 16.8], "PBEsol": [19.1, 16.4], "LDA": [19.9, 17.3]}, "reversed_state's_energy_meV_per_formula_unit": {"r²SCAN+rVV10": 13.9, "r²SCAN": 13.7, "PBEsol": 12.2, "LDA": 12.6}, "r²SCAN+rVV10": {"anions'_mean_travel_against_the_cations_A": 0.743, "effective_charge_of_an_anion_over_that_travel_e": -2.03, "images": {"charge_switched_uC_per_cm2": [0.0, 7.3, 17.8, 32.1, 51.5, 76.5, 94.1, 111.2, 125.7, 137.0, 144.7], "energy_meV_per_formula_unit": [0.0, 8.6, 44.0, 90.9, 131.9, 154.5, 140.3, 103.0, 57.9, 24.4, 13.9], "largest_force_left_eV_per_A": 0.04}}, "top": {"r²SCAN+rVV10": {"a_b_c_A": [5.225, 4.935, 4.968], "volume_per_cation_site_A3": 32.03, "by_element": {"Al": {"coordination": 5.1, "bond_A": 1.917, "bader_charge_e": 2.59}, "Hf": {"coordination": 6.3, "bond_A": 2.115, "bader_charge_e": 2.71}, "O": {"coordination": 3.1, "bond_A": 2.088, "bader_charge_e": -1.38}}, "mean_anion_shifts_from_fluorite_A": {"tetragonal_along_a": 0.363, "polar_along_c": 0.627, "antipolar_along_c": 0.626}}, "gap_eV": {"r²SCAN+rVV10": 4.0, "HSE06": 5.16}}}}, "easiest_uniform_route": {"r²SCAN+rVV10": "with the layers changing roles", "r²SCAN": "with the layers changing roles", "note": "r²SCAN+rVV10 counts the second band with the layers changing roles. The other methods have only the first bands."}, "lowest_free_path_found": {"search": "PET-MAD relaxed 14 paths, towards 3 reversed states. The one that was kept, by its r²SCAN+rVV10 top, began as the route with the layers changing roles, taken as a moving front. It has 2 high summits in PET-MAD, of which r²SCAN+rVV10 refined 2. No path began from the second, lower band with the layers changing roles, which might have led to a lower one.", "barrier_meV_per_formula_unit": {"r²SCAN+rVV10": 38.5, "r²SCAN": 36.9, "PBEsol": 37.7, "LDA": 38.8, "HSE06": 34.9}, "r²SCAN+rVV10": {"barrier_eV_per_cell": 1.23, "barrier_over_the_lowest_uniform_one": 0.67, "rows_of_oxygen_at_the_top": {"under a fifth of the way": 1, "on their way": 5, "over four fifths of the way": 10}}, "top": {"r²SCAN+rVV10": {"a_b_c_A": [5.209, 5.019, 5.043], "volume_per_cation_site_A3": 32.96, "by_element": {"Al": {"coordination": 4.5, "bond_A": 1.857, "bader_charge_e": 2.59}, "Hf": {"coordination": 6.4, "bond_A": 2.119, "bader_charge_e": 2.73}, "O": {"coordination": 3.1, "bond_A": 2.098, "bader_charge_e": -1.38}}, "mean_anion_shifts_from_fluorite_A": {"tetragonal_along_a": 0.329, "polar_along_c": -0.131, "antipolar_along_c": 0.152}}, "gap_eV": {"r²SCAN+rVV10": 4.37, "HSE06": 5.5}}}, "changes": {"from": "HfO2, stress-free", "the barrier to uniform reversal by the tetragonal structure, in meV per formula unit": {"r²SCAN+rVV10": -25.5, "r²SCAN": -28.8, "PBEsol": -23.7, "LDA": -18.9, "HSE06": -25.8, "methods_agree_on_the_sign": "yes"}, "the barrier to uniform reversal with the layers changing roles, in meV per formula unit": {"r²SCAN+rVV10": -17.5, "r²SCAN": -13.2, "PBEsol": -14.9, "HSE06": -9.1, "methods_agree_on_the_sign": "yes among these, but there is no value in LDA"}, "the barrier to uniform reversal across the cation planes, in meV per formula unit": {"r²SCAN+rVV10": -13.1, "r²SCAN": -13.4, "PBEsol": -17.3, "LDA": -18.5, "HSE06": -16.4, "methods_agree_on_the_sign": "yes"}, "the barrier on the lowest free path found, in meV per formula unit": {"methods_agree_on_the_sign": "yes", "note": "The two paths lead to different reversed states, by different routes, which the methods can rank differently."}, "the polarisation that reverses by the tetragonal structure, in μC/cm²": {"r²SCAN+rVV10": -9.4, "r²SCAN": -10.3, "PBEsol": -9.0, "LDA": -8.6, "methods_agree_on_the_sign": "yes"}, "the polarisation that reverses across the cation planes, in μC/cm²": {"r²SCAN+rVV10": 4.2, "r²SCAN": 4.6, "PBEsol": 3.7, "LDA": 3.3, "methods_agree_on_the_sign": "yes"}}, "r²SCAN+rVV10_structure_at_the_top_by_the_tetragonal_structure": {"cell_A": [[10.448, 0.0, 0.0], [0.0, 10.061, 0.0], [0.0, 0.0, 10.08]], "fractional_positions": {"Al": "0.9919 0.9904 0.0179; 0.2736 0.5018 0.2793", "Hf": "0.0052 0.0030 0.5242; 0.0032 0.2406 0.2582; 0.0151 0.2347 0.7782; 0.9862 0.4993 0.0156; 0.9886 0.4980 0.5107; 0.0040 0.7526 0.2668; 0.9926 0.7407 0.7677; 0.2646 0.0132 0.2839; 0.2646 0.0168 0.7672; 0.2463 0.2536 0.0353; 0.2347 0.2711 0.5096; 0.2589 0.5028 0.7785; 0.2451 0.7329 0.0516; 0.2367 0.7425 0.5261; 0.4849 0.0033 0.0293; 0.4929 0.0030 0.5321; 0.5133 0.2464 0.2813; 0.5122 0.2459 0.7810; 0.4912 0.5051 0.0275; 0.4868 0.5040 0.5245; 0.5077 0.7512 0.2764; 0.5015 0.7477 0.7768; 0.7648 0.9987 0.2734; 0.7654 0.0008 0.7757; 0.7394 0.2346 0.0221; 0.7398 0.2389 0.5220; 0.7586 0.5018 0.2689; 0.7564 0.4993 0.7667; 0.7418 0.7460 0.0229; 0.7397 0.7418 0.5250", "O": "0.1575 0.1302 0.1637; 0.1033 0.1363 0.4034; 0.1538 0.1309 0.6484; 0.1046 0.0841 0.9027; 0.0792 0.3545 0.1078; 0.1614 0.3975 0.3735; 0.0799 0.3611 0.6211; 0.1669 0.3511 0.8709; 0.1592 0.6188 0.1877; 0.0787 0.6572 0.4306; 0.1430 0.6239 0.6677; 0.1019 0.6431 0.9181; 0.0880 0.8605 0.0980; 0.1620 0.8780 0.3825; 0.0984 0.8765 0.6561; 0.4001 0.1362 0.1557; 0.3579 0.1365 0.4129; 0.4017 0.1251 0.6648; 0.3569 0.1361 0.9076; 0.3281 0.4047 0.1336; 0.4078 0.3859 0.3774; 0.3343 0.3938 0.6294; 0.4156 0.3893 0.8788; 0.4016 0.6398 0.1485; 0.3410 0.6265 0.3977; 0.3919 0.6353 0.6492; 0.3497 0.6320 0.9048; 0.3367 0.8923 0.1357; 0.4174 0.8914 0.3796; 0.3385 0.8903 0.6262; 0.3922 0.8848 0.8818; 0.6484 0.1074 0.1485; 0.6067 0.1096 0.3994; 0.6504 0.1071 0.6483; 0.6054 0.1068 0.8994; 0.5795 0.3484 0.1156; 0.6679 0.3523 0.3654; 0.5772 0.3468 0.6147; 0.6715 0.3488 0.8651; 0.6491 0.6059 0.1319; 0.5968 0.6072 0.3842; 0.6410 0.6050 0.6338; 0.5982 0.6073 0.8829; 0.5853 0.8540 0.1196; 0.6683 0.8540 0.3723; 0.5866 0.8518 0.6242; 0.6626 0.8551 0.8706; 0.9074 0.1119 0.1305; 0.8553 0.1426 0.3841; 0.9011 0.1307 0.6396; 0.8557 0.1447 0.8839; 0.8338 0.3816 0.1143; 0.9174 0.3973 0.3553; 0.8268 0.3936 0.6066; 0.9228 0.4002 0.8538; 0.9005 0.6241 0.1465; 0.8449 0.6369 0.3905; 0.8897 0.6281 0.6443; 0.8492 0.6332 0.8930; 0.8417 0.8706 0.1364; 0.9194 0.8992 0.3764; 0.8463 0.8790 0.6300; 0.9203 0.8932 0.8833"}}, "notes_on_the_results": {"doubts": ["In LDA the band with the layers changing roles settled on another way than in r²SCAN+rVV10, so its top (57.6 meV per formula unit) isn't counted as this route's barrier.", "The free path's top lies at 1.38 eV a cell in PET-MAD and 1.23 in r²SCAN+rVV10, where an atom has moved 0.61 Å from the path. So the search is a poor guide here, and it wasn't tested that this saddle still joins the two states."]}, "run_times": ["tighter r²SCAN+rVV10 relaxations of the phases in our DFT code, 15 runs (95 atoms): 119 to 361 s each on 8 vCPUs (Intel Xeon).", "one route's r²SCAN+rVV10 relaxations and elastic bands in our DFT code, with starts and steps from PET-MAD, 4 runs (95 atoms): 962 to 1,466 s each on 4 vCPUs (AMD EPYC).", "a search for paths with PET-MAD, and its r²SCAN+rVV10 saddles in our DFT code (95 atoms): 1,627 s on 8 vCPUs (AMD EPYC).", "a search for paths with PET-MAD, and its r²SCAN+rVV10 saddles in our DFT code (95 atoms): 1,264 s on 16 vCPUs (AMD EPYC).", "r²SCAN+rVV10 single points in our DFT code, with a search for lower electronic states and Bader charges (95 atoms): 1,128 s on 16 vCPUs (AMD EPYC).", "the phases, bands and saddle relaxed again in r²SCAN, in our DFT code, with steps from PET-MAD (95 atoms): 2,551 s on 8 vCPUs (AMD EPYC).", "tighter r²SCAN relaxations of the phases in our DFT code (95 atoms): 265 s on 8 vCPUs (AMD EPYC).", "r²SCAN single points in our DFT code, with a search for lower electronic states (95 atoms): 513 s on 16 vCPUs (AMD EPYC).", "the phases, bands and saddle relaxed again in PBEsol, in our DFT code, with steps from PET-MAD (95 atoms): 1,424 s on 8 vCPUs (AMD EPYC).", "tighter PBEsol relaxations of the phases in our DFT code (95 atoms): 295 s on 8 vCPUs (AMD EPYC).", "PBEsol single points in our DFT code, with a search for lower electronic states (95 atoms): 124 s on 16 vCPUs (AMD EPYC).", "the phases, bands and saddle relaxed again in LDA, in our DFT code, with steps from PET-MAD (95 atoms): 2,239 s on 8 vCPUs (AMD EPYC).", "tighter LDA relaxations of the phases in our DFT code (95 atoms): 221 s on 8 vCPUs (AMD EPYC).", "LDA single points in our DFT code, with a search for lower electronic states (95 atoms): 100 s on 16 vCPUs (AMD EPYC).", "HSE06 single points in our DFT code, with a search for lower electronic states (95 atoms): 71 s on one H200.", "r²SCAN+rVV10 single points in our DFT code, with a search for lower electronic states and Berry phases (95 atoms): 1,749 s on 8 vCPUs (AMD EPYC).", "r²SCAN single points in our DFT code, with a search for lower electronic states and Berry phases (95 atoms): 1,023 s on 16 vCPUs (AMD EPYC).", "PBEsol single points in our DFT code, with a search for lower electronic states and Berry phases (95 atoms): 263 s on 16 vCPUs (AMD EPYC).", "LDA single points in our DFT code, with a search for lower electronic states and Berry phases (95 atoms): 313 s on 16 vCPUs (AMD EPYC).", "r²SCAN+rVV10 single points in our DFT code, with a search for lower electronic states, 2 runs (95 atoms): 204 to 219 s each on 8 vCPUs (AMD EPYC).", "one route's r²SCAN+rVV10 relaxations and elastic bands in our DFT code, with starts and steps from PET-MAD (95 atoms): 3,219 s on 8 vCPUs (Intel Xeon).", "r²SCAN+rVV10 single points in our DFT code, with a search for lower electronic states (95 atoms): 126 s on 16 vCPUs (AMD EPYC).", "HSE06 single points in our DFT code, with a search for lower electronic states (95 atoms): 89 s on one H100."]}